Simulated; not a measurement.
{"formula": "Bi2Se3", "space_group": "Pnma", "property": "dielectric response", "method": {"name": "r²SCAN perturbation theory for the field, and r²SCAN+rVV10 finite displacements for the vibrations, at 0 K", "program": "dft", "known_error": "In our tests of r²SCAN on salts of Pb or Bi, without spin–orbit coupling, the static permittivity was typically 17% from the measured one and up to 68% (12 crystals), and the electronic permittivity was typically 26% too low where it was over 10 (6 crystals)."}, "notes": ["The indices and the reflectance, at normal incidence, hold well below the gap and above the vibrations, and the polarisability is by Clausius and Mossotti's relation. A single permittivity is a mean over directions, and the single index and the reflectance follow from the mean electronic permittivity. The principal indices are listed lowest first, and the birefringence is their spread.", "Tensors have x along a and y in the plane of a and b, and a Born tensor is that of the atom at its site's listed position, with a row for each direction of the field. An element's sites are numbered in the structure's order.", "The listed frequencies are harmonic, at Γ and transverse, with each degenerate set given once. Stability away from Γ wasn't calculated.", "The remaining notes are on the crystal's structure and ground state.", "A real form can lie above another if it is made at high pressure or temperature. DFT can also misrank two forms, as r²SCAN puts rutile above anatase, and hcp Co above bcc.", "Without spin–orbit coupling, the gap in r²SCAN+rVV10 of a compound of Pb, Bi or Po can be far wider than the real one, as it is in PbTe and Bi₂Te₃.", "With spin–orbit coupling a gap in r²SCAN+rVV10 is usually too narrow, so it needn't be nearer the real one than the gap without."], "caution": "Some of these results are doubtful; see the notes after them.", "values": {"static_permittivity": 67.3, "electronic_permittivity": 15.1, "ionic_permittivity": 52.2, "refractive_index": 3.89, "principal_refractive_indices": [3.407, 4.061, 4.161], "birefringence": 0.754, "reflectance_below_the_gap": 0.349, "electronic_polarisability_Å3_per_formula_unit": 28.0, "static_permittivity_tensor": [[19.2, 0, 0], [0, 77.8, 0], [0, 0, 105]], "electronic_permittivity_tensor": [[11.6, 0, 0], [0, 16.5, 0], [0, 0, 17.3]], "born_charges_e": [{"site": "Bi1", "mean": 5.57, "tensor": [[3.38, 0, 0.5], [0, 5.73, 0], [1.53, 0, 7.61]]}, {"site": "Bi2", "mean": 4.85, "tensor": [[3.35, 0, 0.26], [0, 6.7, 0], [0.28, 0, 4.49]]}, {"site": "Se1", "mean": -3.58, "tensor": [[-2.17, 0, 0.9], [0, -4.14, 0], [1.0, 0, -4.43]]}, {"site": "Se2", "mean": -3.15, "tensor": [[-2.47, 0, -0.2], [0, -3.7, 0], [-1.39, 0, -3.27]]}, {"site": "Se3", "mean": -3.69, "tensor": [[-2.1, 0, -0.15], [0, -4.58, 0], [-0.38, 0, -4.4]]}], "infrared_active_frequencies_cm-1": [24, 38, 45, 45, 49, 64, 65, 76, 83, 91, 126, 129, 132, 134, 141, 146, 155, 163, 172, 179, 186, 193], "permittivity_that_each_adds": [0.32, 0.55, 9.37, 2.31, 0.55, 14.7, 0.0, 17.4, 3.66, 0.04, 0.7, 0.54, 0.46, 0.24, 0.08, 0.56, 0.38, 0.13, 0.01, 0.03, 0.1, 0.0], "other_optical_frequencies_cm-1": [13, 32, 34, 36, 37, 44, 47, 48, 50, 62, 67, 69, 83, 85, 88, 104, 107, 115, 117, 121, 121, 129, 131, 132, 133, 140, 141, 144, 157, 162, 164, 168, 178, 179, 180], "highest_polar_longitudinal_frequency_cm-1": 193}, "measured": ["Measured on Bi2Se3 (R-3m): electronic permittivity 29 (single crystal, in the basal plane, infrared optics).", "Measured on Bi2Se3 (R-3m): electronic permittivity 25.6 (in the basal plane, infrared reflectivity).", "Measured: highest zone-centre phonon 170 cm⁻¹ (orthorhombic Pnma (guanajuatite), 10 K, Raman spectroscopy).", "Measured on Bi2Se3 (rhombohedral tetradymite, R-3m): static permittivity 113 (in the basal plane)."], "structure": {"cell": {"a": 11.963, "b": 4.121, "c": 11.541}, "sites": [["Bi", "4c", 0.0147, 0.25, 0.171], ["Bi", "4c", 0.3449, 0.25, 0.9614], ["Se", "4c", 0.0534, 0.25, 0.633], ["Se", "4c", 0.2161, 0.25, 0.3027], ["Se", "4c", 0.3745, 0.25, 0.5531]], "relaxed_in": "r²SCAN+rVV10", "starting_structure": "a measured one from the Crystallography Open Database"}, "ground_state": {"method": "r²SCAN+rVV10", "program": "dft", "energy_above_hull_meV_per_atom": 11, "magnetic_order": "none"}, "notes_on_the_results": {"notes": ["Light that passes straight through the layers has indices of 4.061 and 4.161, which differ by 0.100. The least direct gap is only 1.27 eV in r²SCAN, whose gaps are usually too narrow, and spin–orbit coupling is left out, so the electronic permittivity and the figures that follow from it may be far off.", "For a field straight across the layers the static permittivity is 19.2. Of the 52.2 that the ions add to the mean permittivity, 17.4 comes from the vibration at 76 cm⁻¹ (kinetic energy 67% Se and 33% Bi), 14.7 from that at 64 cm⁻¹ (55% Bi and 45% Se) and 9.37 from that at 45 cm⁻¹ (67% Bi and 33% Se). The lowest vibration that adds 0.1 or more is at 24 cm⁻¹ (83% Bi and 17% Se), and adds 0.32. The polar vibrations' mean frequency, weighted by what each adds and taken over inverse squares, is 60 cm⁻¹.", "The lowest optical vibration's kinetic energy is 66% Bi and 34% Se, and the highest one's 76% Se and 24% Bi.", "The lowest frequency is too near zero to tell whether the crystal would distort, since for such a vibration a real one under 20 cm⁻¹ can't be told from an imaginary one.", "The structure's symmetry forbids piezoelectricity.", "The remaining notes are on the crystal's structure and ground state.", "The crystal lies 11 meV per atom above another structure of this formula, a measured one (COD 9011965) in space group R-3m.", "The ground state's band edges weren't searched for again with spin–orbit coupling, so its gap with that may be too wide."]}, "run_times": {"this_property": ["r²SCAN+rVV10 finite-difference Γ-point phonons with their ground state (20 atoms, 40 k-points): 3.9 min on 16 vCPUs (AMD EPYC).", "r²SCAN DFPT permittivity and Born charges with their ground state (20 atoms, 40 k-points, further k-points of its own for the field's response): 2.7 min on 16 vCPUs (AMD EPYC).", "Together these used 1.8 vCPU-hours."]}}